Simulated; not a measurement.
{"formula": "Rb3VO2S2", "space_group": "Fmm2", "property": "electric field gradients and quadrupole couplings", "method": {"name": "r²SCAN+rVV10", "program": "dft", "known_error": "In our tests on 74 crystals, 83 quadrupole couplings of various elements lay typically 10% from the measured ones, and within 25% four times in five, though small ones can be far off."}, "notes": ["The gradients are for atoms at rest. Vzz is the tensor's principal value of largest size. A coupling is the size of eQVzz/h, for the isotope's tabulated quadrupole moment Q (Stone, IAEA, INDC(NDS)-0833, 2021). A site's number counts its element's sites in the structure's order.", "The remaining notes are on the crystal's structure and ground state.", "In our tests on thirteen oxides of pentavalent V, the gap in r²SCAN was from 13% narrower than the measured one to 30% wider, and more often wider."], "caution": "Some of these results are doubtful; see the notes after them.", "structure": {"cell": {"a": 10.215, "b": 10.361, "c": 7.884}, "sites": [["Rb", "4a", 0, 0, 0], ["Rb", "8b", 0.25, 0.25, 0.1566], ["V", "4a", 0, 0, 0.5528], ["O", "8d", 0.1322, 0, 0.6765], ["S", "8c", 0, 0.1769, 0.3953]], "relaxed_in": "r²SCAN+rVV10", "starting_structure": "a calculated one, made by putting other elements into a structure from the Materials Project or the Crystallography Open Database and relaxing it with the learned potential PET-OMat"}, "values": {"sites": {"Rb1": {"Vzz_1e21_V_per_m2": 6.63, "asymmetry": 0.9, "isotope": "87Rb", "quadrupole_coupling_size_MHz": 21.4, "highest_NQR_line_MHz": 12.1}, "Rb2": {"Vzz_1e21_V_per_m2": -7.42, "asymmetry": 0.17, "isotope": "87Rb", "quadrupole_coupling_size_MHz": 24.0, "highest_NQR_line_MHz": 12.0}, "V": {"Vzz_1e21_V_per_m2": -3.05, "asymmetry": 0.7, "Vzz_axis": "along a", "isotope": "51V", "quadrupole_coupling_size_MHz": 3.84, "highest_NQR_line_MHz": 0.779}, "O": {"Vzz_1e21_V_per_m2": -1.97, "asymmetry": 0.58, "isotope": "17O", "quadrupole_coupling_size_MHz": 1.22, "highest_NQR_line_MHz": 0.346}, "S": {"Vzz_1e21_V_per_m2": -3.47, "asymmetry": 0.95, "isotope": "33S", "quadrupole_coupling_size_MHz": 5.83, "highest_NQR_line_MHz": 3.33}}}, "ground_state": {"method": "r²SCAN+rVV10", "program": "dft", "energy_above_hull_meV_per_atom": 35, "magnetic_order": "none"}, "notes_on_the_results": {"notes": ["By Löwdin's projections, V's d orbitals hold 3.47 electrons, and dxy + dx²−y² − (dxz + dyz)/2 − dz² is +0.03, with z along the axis of Vzz. These counts move charge from anions to cations, so they compare only between sites with like neighbours, and to about 0.03 electron. A positive imbalance makes Vzz more positive, but uneven p orbitals, which aren't counted, often outweigh it.", "Where the asymmetry is near 1, Vzz's sign and axis say little.", "The remaining notes are on the crystal's structure and ground state.", "The crystal's relaxation moved far from the starting structure."]}, "run_times": {"this_property": ["r²SCAN+rVV10 single point with electric field gradients (8 atoms, 192 k-points): 33 s on 4 vCPUs (Intel Xeon).", "r²SCAN+rVV10 single point (8 atoms, 192 k-points): 28 s on 4 vCPUs (Intel Xeon).", "Together these used 4.1 vCPU-minutes."]}}